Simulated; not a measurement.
{"formula": "Y8CoSn2", "space_group": "C2/m", "property": "relaxed structure and formation energy", "method": {"name": "r²SCAN", "program": "dft", "known_error": "On magnetic metals in our tests, it missed measured formation enthalpies by 0.08 eV per atom and volumes by 2% on average. Its competing phases and elements may have used any of our builds. Put on one zero, their energies agreed within 0.13 meV per atom in nine of ten, but about one magnetic run in fifty ended in another state."}, "notes": ["A learned potential took the relaxation's first steps, and DFT finished it. No distortion of lower symmetry was looked for, except any that an order of spins or orbitals brings, so the crystal may be unstable against one.", "The values with spin–orbit coupling rest on a further run, with no atom moved and the spins started along c. All the others leave it out.", "The hull is built from a list of measured and predicted phases of these elements, in the same method. Most of those were relaxed by a learned potential and then loosely by DFT, which in a few left the potential's cell as it was.", "In our tests the cohesive energies of 22 transition metals missed by 0.4 eV per atom on average, and a compound carries its elements' errors in proportion.", "The states at the Fermi level are averaged over about 0.1 eV.", "A label such as Y1 counts that element's sites, in the structure's order.", "The formation energy is relative to hcp Y (ferromagnetic in r²SCAN, unlike the real metal; the moments lower that metal by about 40 meV per Y atom), ferromagnetic fcc Co (lower in r²SCAN than its usual form) and grey Sn.", "Our list of phases has no other structure of this formula, so none was compared.", "r²SCAN puts the magnetic metals Cr, Fe and Co too low in energy beside many of their compounds, so one that has been made can seem unstable, most of all where that element is among its competing phases. In our tests, the formation energies of CoSb, Co₂P, Zr₂Co, HfCo₂, FeGe, FeSi and Cr₃Si lay about 0.1 to 0.2 eV per atom above measured ones, but those of Pt's alloys with Cr or Fe (CrPt₃, FePt, FePt₃ and Fe₃Pt) lay about as far below. r²SCAN puts grey tin, the reference for Sn, about 0.1 eV per atom too far below white tin, the metal (against the real difference in Mehl et al., arXiv:2010.07168). So a metal's formation energy can be about 0.1 eV too high for each Sn atom, as our fit to measured intermetallics also finds, with a wide scatter. That changes its energy above the hull only where elemental Sn is a competing phase.", "A non-collinear magnetic order, of which none was calculated, may be lower.", "r²SCAN can give a metal moments that are too large, or that the real one lacks, and can choose the wrong order."], "structure": {"cell": {"a": 19.209, "b": 4.683, "c": 7.079, "beta": 96.44}, "sites": [["Y", "4i", 0.0946, 0, 0.5118], ["Y", "4i", 0.1342, 0, 0.0255], ["Y", "4i", 0.2798, 0, 0.6718], ["Y", "4i", 0.4966, 0, 0.2214], ["Co", "2a", 0, 0, 0], ["Sn", "4i", 0.3214, 0, 0.2347]], "relaxed_in": "r²SCAN", "before_relaxation": {"source": "a calculated one from the Alexandria database", "space_group": "C2/m", "cell": {"a": 18.973, "b": 4.76, "c": 6.974, "beta": 98.63}, "sites": [["Y", "4i", 0.0942, 0, 0.5032], ["Y", "4i", 0.1364, 0, 0.0203], ["Y", "4i", 0.2815, 0, 0.6729], ["Y", "4i", 0.4934, 0, 0.2219], ["Co", "2a", 0, 0, 0], ["Sn", "4i", 0.319, 0, 0.2319]]}}, "values": {"formation_energy_eV_per_atom": -0.338, "energy_above_hull_meV_per_atom": 107, "cohesive_energy_eV_per_atom": 4.36, "band_gap_eV": 0.0, "states_at_fermi_level_per_eV_per_atom": 0.53, "unenhanced_sommerfeld_coefficient_mJ_per_K2_per_mol_of_atoms": 1.25, "density_g_per_cm3": 5.29, "volume_Å3_per_atom": 28.77, "magnetic_order": "antiferromagnetic", "kind_of_order_is_decided_in_this_method": true, "net_moment_μB_per_formula_unit": 0.0, "formation_energy_with_spin_orbit_eV_per_atom": -0.339, "band_gap_with_spin_orbit_eV": 0.0, "states_at_fermi_level_with_spin_orbit_per_eV_per_atom": 0.53, "dimensions_of_bonding": 3, "is_polar": false, "nearest_neighbours_Å": {"Y–Co": 2.56, "Y–Sn": 3.16}, "neighbours": {"Y1": "2 Sn at 3.26 Å and 10 Y at 3.52 to 3.70 Å", "Y2": "1 Co at 2.56 Å, 3 Sn (2 at 3.16 and 1 at 3.73 Å) and 6 Y at 3.47 to 3.72 Å", "Y3": "4 Sn (2 at 3.16, 1 at 3.28 and 1 at 3.98 Å) and 8 Y at 3.47 to 3.96 Å", "Y4": "2 Co at 2.82 Å (112° apart), 5 Y (1 at 3.15, 2 at 3.52 and 2 at 3.59 Å) and 1 Sn at 3.38 Å", "Co": "6 Y (2 at 2.56 and 4 at 2.82 Å) [octahedron, uneven bonds, angles 68 to 112°]", "Sn": "10 Y at 3.16 to 3.98 Å"}, "lowest_mixture_of_other_formulas": [{"formula": "Y5Sn3", "space_group": "P6_3/mcm", "share_of_atoms": 0.436, "formation_energy_eV_per_atom": -0.866, "structure_is_from": "the Materials Project"}, {"formula": "Y12Co5Sn", "space_group": "Immm", "share_of_atoms": 0.327, "formation_energy_eV_per_atom": -0.206, "structure_is_by_analogy": true}, {"formula": "Y", "share_of_atoms": 0.236}], "energy_above_that_mixture_meV_per_atom": 107}, "run_times": {"relaxation_and_ground_state": ["The learned potential PET-OMat, first guess at the structure, which DFT may not use (11 atoms): 10 s on 4 vCPUs (AMD EPYC).", "r²SCAN single point, 2 runs (11 atoms): 21 s (135 k-points, light settings) and 50 s (36 k-points, spin-polarised) on 4 vCPUs (Intel Xeon).", "r²SCAN single point, 11 runs (spin-polarised): from 11 s (11 atoms, 120 k-points, light settings) to 3.3 min (22 atoms, 160 k-points) on 16 vCPUs, summing to 11 min.", "r²SCAN relaxation, 2 runs (spin-polarised): 2.3 min (11 atoms, 144 k-points, 9 steps) and 3.0 min (22 atoms, 72 k-points, 7 steps) on 16 vCPUs (Intel Xeon).", "r²SCAN single point with band energies (22 atoms, 160 k-points, bands at 224 k-points, spin-polarised): 6.6 min on 16 vCPUs (Intel Xeon).", "r²SCAN single point with density of states (22 atoms, 36 k-points, 288-point k-mesh for the density of states, spin-polarised): 1.9 min on 16 vCPUs (Intel Xeon).", "r²SCAN+SOC single point with density of states (22 atoms, 36 k-points, 288-point k-mesh for the density of states): 11 min on 16 vCPUs (Intel Xeon).", "Together these used 9.7 vCPU-hours."]}}